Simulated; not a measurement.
{"formula": "CaPt2InSi", "space_group": "P4/nmm", "property": "electric field gradients and quadrupole couplings", "method": {"name": "r²SCAN", "program": "dft", "known_error": "These runs use's own PAW data, which differ from the ground state's."}, "notes": ["The gradients are for atoms at rest. Vzz is the tensor's principal value of largest size. A coupling is the size of eQVzz/h, for the isotope's tabulated quadrupole moment Q (Stone, IAEA, INDC(NDS)-0833, 2021). A site's number counts its element's sites in the structure's order.", "Spin–orbit coupling is left out, which can move the gradients at and beside Pt and In. In our tests it moved some heavy elements' by next to nothing, and Bi's in Bi₂Se₃ by over half."], "caution": "Some of these results are doubtful; see the notes after them.", "structure": {"origin_choice": 2, "cell": {"a": 4.282, "c": 10.632}, "sites": [["Ca", "2c", 0.25, 0.25, 0.2347], ["Pt", "2a", 0.75, 0.25, 0], ["Pt", "2c", 0.25, 0.25, 0.668], ["In", "2b", 0.75, 0.25, 0.5], ["Si", "2c", 0.25, 0.25, 0.8861]], "relaxed_in": "r²SCAN", "starting_structure": "a calculated one from the Open Quantum Materials Database"}, "values": {"sites": {"Ca": {"Vzz_1e21_V_per_m2": 1.68, "asymmetry": 0.0, "isotope": "43Ca", "quadrupole_coupling_size_MHz": 1.65, "highest_NQR_line_MHz": 0.354}, "Pt1": {"Vzz_1e21_V_per_m2": 13.0, "asymmetry": 0.0, "Vzz_axis": "along c"}, "Pt2": {"Vzz_1e21_V_per_m2": -13.2, "asymmetry": 0.0, "Vzz_axis": "along c (towards a neighbouring Si)"}, "In": {"Vzz_1e21_V_per_m2": -5.27, "asymmetry": 0.0, "isotope": "115In", "quadrupole_coupling_size_MHz": 98.4, "highest_NQR_line_MHz": 16.4}, "Si": {"Vzz_1e21_V_per_m2": -2.36, "asymmetry": 0.0}}}, "ground_state": {"method": "r²SCAN", "program": "dft", "energy_above_hull_meV_per_atom": 0, "magnetic_order": "none"}, "notes_on_the_results": {"notes": ["By Löwdin's projections in the DFT code, Pt1's d orbitals hold 9.03 electrons, and dxy + dx²−y² − (dxz + dyz)/2 − dz² is −0.09, with z along the axis of Vzz; Pt2's d orbitals hold 9.11 electrons, and dxy + dx²−y² − (dxz + dyz)/2 − dz² is +0.14, with z along the axis of Vzz. These counts move charge from anions to cations, so they compare only between sites with like neighbours, and to about 0.03 electron. A positive imbalance makes Vzz more positive, but uneven p orbitals, which aren't counted, often outweigh it.", "The gradient at Pt1 and Pt2 is what is left of large parts that cancel.", "At Ca, In and Si, a coarser mesh of k-points may change the gradient by up to a quarter, or by 0.04 × 10²¹ V/m² where it is small.", "We haven't compared a gradient at Pt1 and Pt2 with measurement, so the known error doesn't cover it."]}, "run_times": {"this_property": ["r²SCAN single point with electric field gradients (10 atoms, 1,960 k-points): 2.4 min on 4 vCPUs (Intel Xeon).", "r²SCAN single point with electric field gradients on a coarser k-mesh as a check (10 atoms, 968 k-points): 27 s on 4 vCPUs (Intel Xeon).", "r²SCAN single point (10 atoms, 432 k-points): 19 s on 4 vCPUs (AMD EPYC).", "Together these used 13 vCPU-minutes."]}}